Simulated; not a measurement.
{"formula": "BaNd2CoS5", "space_group": "I4/mcm", "property": "Bader charges", "method": {"name": "r²SCAN, with Bader's analysis of the density", "program": "our DFT code", "known_error": "In our tests on ten compounds of lanthanides with 4f in the core, our DFT code's charge on the lanthanide was 0.03 to 0.08 e higher than VASP's, and no other element's differed by more."}, "notes": ["Sites are numbered by element in the order of the structure's list, and are given only where an element's atoms differ by 0.05 e or more.", "A Bader charge is not an oxidation state: in a salt it's usually smaller, and in an alloy it also counts how the atoms share the space.", "Our own script averages the atoms' charges, and gives any maximum of the density on a bond between two like atoms of a non-metal or metalloid to those atoms.", "The remaining notes are on the crystal's structure and ground state.", "Nd is calculated as trivalent, with its 4f electrons held in the core, so their moment and levels are left out. Its PAW file is pslibrary's, regenerated with an added f projector that was set by agreement with VASP.", "r²SCAN can choose the wrong magnetic order, or give one to a crystal that really has none."], "caution": "The crystal's structure or ground state is in some doubt; see the notes after the results.", "values": {"mean_charges_e": {"Ba": 1.54, "Nd": 1.94, "Co": 0.89, "S": -1.26}, "charges_of_unlike_sites_e": {"S1": -1.32, "S2": -1.25}, "mean_basin_volumes_Å3": {"Ba": 26.1, "Nd": 18.4, "Co": 12.4, "S": 26.9}}, "structure": {"cell": {"a": 7.869, "c": 13.562}, "sites": [["Ba", "4a", 0, 0, 0.25], ["Nd", "8h", 0.163, 0.663, 0], ["Co", "4b", 0, 0.5, 0.25], ["S", "4c", 0, 0, 0], ["S", "16l", 0.1464, 0.6464, 0.3647]], "relaxed_in": "r²SCAN", "starting_structure": "a measured one from the Crystallography Open Database"}, "ground_state": {"method": "r²SCAN", "program": "our DFT code", "energy_above_hull_meV_per_atom": 5, "magnetic_order_without_4f_moments": "antiferromagnetic"}, "notes_on_the_results": {"notes": ["The remaining notes are on the crystal's structure and ground state.", "Without a U, the gap in r²SCAN of a compound with moments on an open d shell can be several times too narrow."]}, "run_times": {"this_property": ["Our DFT code, r²SCAN single point with Bader charges (18 atoms, 5×5×5 k-mesh, spin-polarised): 34 s on 16 vCPUs (Intel Xeon)."]}}